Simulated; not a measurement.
{"formula": "NaScSnCl6", "space_group": "P-31c", "property": "electric field gradients and quadrupole couplings", "method": {"name": "r²SCAN+rVV10", "program": "dft", "known_error": "In our tests on 74 crystals, 83 quadrupole couplings of various elements lay typically 10% from the measured ones, and within 25% four times in five, though small ones can be far off."}, "notes": ["The gradients are for atoms at rest. Vzz is the tensor's principal value of largest size. A coupling is the size of eQVzz/h, for the isotope's tabulated quadrupole moment Q (Stone, IAEA, INDC(NDS)-0833, 2021).", "Spin–orbit coupling is left out, which can move the gradients at and beside Sn. In our tests it moved some heavy elements' by next to nothing, and Bi's in Bi₂Se₃ by over half.", "The remaining notes are on the crystal's structure and ground state.", "The gap of a halide in r²SCAN+rVV10 is typically 25 to 35% too narrow, by our tests."], "structure": {"cell": {"a": 6.73, "c": 11.902}, "sites": [["Na", "2c", "1/3", "2/3", 0.25], ["Sc", "2d", "2/3", "1/3", 0.25], ["Sn", "2b", 0, 0, 0], ["Cl", "12i", 0.0269, 0.3667, 0.6295]], "relaxed_in": "r²SCAN+rVV10", "starting_structure": "a calculated one from the Alexandria database"}, "values": {"sites": {"Na": {"Vzz_1e21_V_per_m2": 0.177, "asymmetry": 0.0, "isotope": "23Na", "quadrupole_coupling_size_MHz": 0.446, "highest_NQR_line_MHz": 0.223}, "Sc": {"Vzz_1e21_V_per_m2": 0.016, "asymmetry": 0.0, "isotope": "45Sc", "quadrupole_coupling_size_MHz": 0.088, "highest_NQR_line_MHz": 0.019}, "Sn": {"Vzz_1e21_V_per_m2": 0.47, "asymmetry": 0.0}, "Cl": {"Vzz_1e21_V_per_m2": 8.05, "asymmetry": 0.6, "Vzz_axis": "at 28° to its shortest bond (to Sc)", "isotope": "35Cl", "quadrupole_coupling_size_MHz": 15.9, "highest_NQR_line_MHz": 8.41}}}, "ground_state": {"method": "r²SCAN+rVV10", "program": "dft", "energy_above_hull_meV_per_atom": 29, "magnetic_order": "none"}, "notes_on_the_results": {"notes": ["By Löwdin's projections, Cl's p orbital along the axis of Vzz holds 1.74 electrons, and the two across it 1.89 each on average. These counts move charge from anions to cations, so they compare only between sites with like neighbours, and to about 0.03 electron. In our tests an imbalance of under 0.2 electron followed the gradient poorly."]}, "run_times": {"this_property": ["r²SCAN+rVV10 single point with electric field gradients (18 atoms, 144 k-points): 12 s on 16 vCPUs (Intel Xeon).", "r²SCAN+rVV10 single point (18 atoms, 144 k-points): 19 s on 16 vCPUs (Intel Xeon).", "Together these used 8.3 vCPU-minutes."]}}